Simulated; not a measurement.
{"formula": "Ti3WN4", "space_group": "Pm-3m", "property": "Raman spectrum", "method": {"name": "harmonic modes at Γ, from force constants by perturbation theory in r²SCAN", "program": "The DFT code, with our own scripts for the modes and their symmetries", "known_error": "In our tests on 8 metals, half of 23 measured Raman lines were met within 2.1%, but three were 13 to 15% off; none of those crystals had an imaginary mode at Γ."}, "notes": ["The k-points can move a metal's low modes far: in our tests a denser mesh raised one by half in one metal, and made a large imaginary one real in another.", "The values leave out spin–orbit coupling."], "caution": "Some of these results are doubtful; see the notes after them.", "values": {"lines_allowed_by_symmetry": 0, "strongest_line_cm-1": null, "strongest_line_percent_of_area": null, "strongest_line_efficiency_1e-9_per_cm_per_sr": null, "total_efficiency_1e-9_per_cm_per_sr": null, "lines": [], "optical_modes_by_where_symmetry_allows_them": {"infrared": "5T1u", "neither Raman nor infrared": "2T2u"}}, "structure": {"cell": {"a": 4.253}, "sites": [["Ti", "3c", 0, 0.5, 0.5], ["W", "1a", 0, 0, 0], ["N", "1b", 0.5, 0.5, 0.5], ["N", "3d", 0.5, 0, 0]], "relaxed_in": "r²SCAN", "starting_structure": "an ordered model of a disordered alloy, made by putting other elements into a structure from the Materials Project or the Crystallography Open Database and relaxing it with the learned potential PET-OMat"}, "ground_state": {"method": "r²SCAN", "program": "dft", "energy_above_hull_meV_per_atom": 138, "magnetic_order": "none"}, "notes_on_the_results": {"notes": ["There is no first-order Raman line. Weaker scattering by pairs of phonons isn't calculated.", "No strongest line or area counts as a value, since the structure is unstable as calculated.", "An imaginary frequency means that in r²SCAN the crystal would distort along that vibration. Moving the atoms along the vibration at 97i cm⁻¹ would lower the space group to P4mm, R3m or Amm2, or further, depending on how its components are combined.", "An imaginary mode, T1u at 97i cm⁻¹, isn't Raman-active, and so isn't among the lines.", "Its harmonic spectrum, by frozen waves, has a mode of 97i cm⁻¹ at Γ, so the crystal may distort at 0 K, and all of this is for the undistorted structure."]}, "run_times": {"this_property": ["r²SCAN DFPT Γ-point phonons with their ground state (8 atoms, 1,024 k-points): 1.8 min on 16 vCPUs (AMD EPYC)."]}}